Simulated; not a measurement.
{"formula": "Ba4CaCu2Cr4F28", "space_group": "C2", "property": "Bader charges", "method": {"name": "r²SCAN+U (U = 3 eV on Cu and 1 eV on Cr), with Bader's analysis of the density", "program": "our DFT code", "known_error": "In our tests on over 100 crystals, our DFT code's and VASP's mean charges of an element differed by 0.01 e in the median, and by about 0.3 e at most, in perchlorates, where our DFT code's match a calculation with all the electrons."}, "notes": ["Sites are numbered by element in the order of the structure's list, and are given only where an element's atoms differ by 0.05 e or more.", "A Bader charge is not an oxidation state: in a salt it's usually smaller, and in an alloy it also counts how the atoms share the space.", "Our own script averages the atoms' charges, and gives any maximum of the density on a bond between two like atoms of a non-metal or metalloid to those atoms.", "The remaining notes are on the crystal's structure and ground state.", "In our tests on five chlorides and bromides, the gap in r²SCAN with a U was up to 1.5 eV too narrow. We have tested no fluoride, whose gap may be several eV too narrow.", "r²SCAN+U can choose the wrong magnetic order, or give one to a crystal that really has none."], "caution": "The crystal's structure or ground state is in some doubt; see the notes after the results.", "values": {"mean_charges_e": {"Ba": 1.77, "Ca": 1.7, "Cu": 1.45, "Cr": 2.18, "F": -0.73}, "charges_of_unlike_sites_e": {"Cr1": 2.32, "Cr2": 2.04, "F1": -0.61, "F2": -0.77, "F3": -0.78, "F4": -0.74, "F5": -0.72, "F6": -0.75, "F7": -0.78, "F8": -0.62, "F9": -0.71, "F10": -0.77, "F11": -0.78, "F12": -0.72, "F13": -0.77, "F14": -0.7}, "mean_basin_volumes_Å3": {"Ba": 23.5, "Ca": 11.3, "Cu": 9.3, "Cr": 6.9, "F": 13.8}}, "structure": {"cell": {"a": 13.876, "b": 5.28, "c": 14.799, "beta": 91.52}, "sites": [["Ba", "4c", 0.1788, 0, 0.372], ["Ba", "4c", 0.1882, 0.12, 0.8717], ["Ca", "2a", 0, 0.6284, 0], ["Cu", "4c", 0.0059, 0.557, 0.2512], ["Cr", "4c", 0.1249, 0.0354, 0.6295], ["Cr", "4c", 0.1222, 0.0703, 0.1237], ["F", "4c", -0.007, 0.1139, 0.4073], ["F", "4c", 0.0074, 0.9834, 0.9069], ["F", "4c", 0.0522, 0.4937, 0.8628], ["F", "4c", 0.0649, 0.6137, 0.3614], ["F", "4c", 0.0777, 0.8626, 0.7318], ["F", "4c", 0.0864, 0.2516, 0.2308], ["F", "4c", 0.1227, 0.3507, 0.042], ["F", "4c", 0.1393, 0.7564, 0.5651], ["F", "4c", 0.1319, 0.3252, 0.7009], ["F", "4c", 0.1349, 0.779, 0.1997], ["F", "4c", 0.1598, 0.8557, 0.0256], ["F", "4c", 0.1816, 0.2165, 0.5366], ["F", "4c", 0.2467, 0.6329, 0.8464], ["F", "4c", 0.2458, 0.9811, 0.6798]], "relaxed_in": "r²SCAN+U (U = 3 eV on Cu and 1 eV on Cr)", "starting_structure": "a calculated one from the Materials Project"}, "ground_state": {"method": "r²SCAN+U", "program": "our DFT code", "energy_above_hull_meV_per_atom": 24, "magnetic_order": "ferrimagnetic", "kind_of_order_is_decided_in_this_method": false}, "notes_on_the_results": {"notes": ["The remaining notes are on the crystal's structure and ground state.", "The crystal's relaxation moved far from the starting structure.", "The magnetic order is undecided, since the lowest states are too close to rank with confidence."]}, "run_times": {"this_property": ["Our DFT code, r²SCAN+U single point with Bader charges (39 atoms, 80 k-points, spin-polarised): 4.3 min on 16 vCPUs (AMD EPYC)."]}}